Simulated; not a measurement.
{"defect": "a dangling bond on Si, backed by three Si (a centre of the Pb family)", "passivant": "SH", "place": "0.8 Å into the Si₀.₇₅Ge₀.₂₅ from interface 2, strained Si₀.₇₅Ge₀.₂₅(110) under SiO₂", "stack": "SiO₂ on strained Si₀.₇₅Ge₀.₂₅(110)", "series": ["one dangling bond's passivants (at H124, a dangling bond on Si, backed by three Si (a centre of the Pb family)) in a stack of SiO₂ on strained Si₀.₇₅Ge₀.₂₅(110), by the passivant", "SH on the dangling bonds in a stack of SiO₂ on strained Si₀.₇₅Ge₀.₂₅(110)"], "model": "The clean cell has 231 atoms and is 10.9 × 11.5 Å in the plane. It repeats 19 Å of Si₀.₇₅Ge₀.₂₅ and 12 Å of amorphous SiO₂, with no vacuum. In the plane the Si₀.₇₅Ge₀.₂₅ has r²SCAN's lattice constant of Si (a = 5.444 Å). The alloy has its share of Ge in each plane, at random, but its atoms that bond to the film's anions are all Si, and so are those that bear H. Its band edges are those of a 16-atom cell, which in r²SCAN lay within 0.06 eV (about 10% of the gap) of the mean of six random 64-atom ones. The film is one small, fully bonded network of about 2.3 g/cm³, which stands in for the glass. The channel's atoms with one, two and three bonds to O number 10, 1 and 0 at interface 1, and 10, 0 and 0 at interface 2. The cell has the bonds of a model of SiO₂ on Si(110). That is one of 48 networks that were annealed by switching bonds under a model of springs, with six H atoms on chosen sorts of site. The learned potential PET-MAD relaxed the lowest, and r²SCAN chose among eight for a low energy, a clean gap, a small field in the channel and a usual density. The cell was aged until 47 anneals and pushes with PET-MAD proposed nothing that r²SCAN put 0.01 eV lower. r²SCAN then relaxed its atoms and its period. A real interface has many local structures, and this is only one.", "method": "Plane-wave PAW DFT in our DFT code, with waves that fade out about a cutoff of 510 eV and end at 561, the one k-point (¼, ¼, ¼) and 0.01 eV of Gaussian smearing. The meta-GGA r²SCAN and the screened hybrid HSE06 each relaxed all the atoms, at a fixed lattice. The learned potential PET-MAD, which knows no charge, relaxed 10 starts of the bare defect and 50 with the passivant, and proposed their forms. Rough neutral single points, and then the relaxed states' orbitals, suggested which charges could be stable with the Fermi level between about -1.6 and 2.5 eV on HSE06's scale below. No charge past ±4 was tried, nor past ±2 in a cell that differs from the clean one only by an O atom or an added H. r²SCAN relaxed the likeliest forms, and any that were built by rule, with the charge +1, 0 or −1 when bare and 0 with the passivant. In each charge that the passivated one held, it also relaxed any new form among the lowest two that another learned potential found from those forms and 32 or more distortions. For the passivated defect that search had two rounds, whose starts and forms are counted together, repeats included. The second had more and other distortions, and handed up to twice as many forms to r²SCAN. HSE06 relaxed the lowest of them, and further starts. Each charge's lowest state was then solved again with a free spin and a search for lower electronic states. A charge counts only if it stays at the defect, and its periodic images are removed by this study's own solution of Komsa and Pasquarello's model for layered dielectrics. The single points are only of the charges that HSE06 holds. So small a cell can't show a shallow level. A layer's band edges are calculated apart, in the same functional on a k-mesh, and lined up by the potential at its inner atoms. They are the bulk material's, and lack a thin layer's confinement, though a monolayer's are those of the lone sheet. A crystal's have r²SCAN's shift from spin–orbit coupling, which nothing else has, and a glass's lie in the tails of its bands. No energy has vibrations or temperature.", "known_errors": "Against 10 measured activation energies of H₂'s reaction with dangling bonds and of the H's loss, with zero-point terms, HSE06 was 0.35 eV off on average (16% of their size). That missed our marks, but beat predicting no change between like cases. The others' mean misses were: HISS 0.36 eV (17%), r²SCAN 0.39 eV (18%). At the Si and Ge of a channel, its barriers counted from H₂ in the gas were on average 0.33 eV too low (21%), and its energies to free an H atom 0.48 eV too high (18%). Some of the measured barriers count from H₂ dissolved in the oxide, which could move that first error by 0.1 eV (6%) either way. Those are all in Si, SiGe, SiC or SiO₂, and no other material's, passivant's or step's energy was checked. r²SCAN's anharmonic X–H stretches were on average 2.6% from 12 measured ones, some of them on free surfaces. That failed our check, as it did no better between like cases than predicting no change. Against 10 measured levels of dangling bonds at Si and SiC under SiO₂, HSE06 was 0.58 eV off on average (28% of the gap). That failed our check, as it did no better between like cases than predicting no change. On Si its +1/0 levels were on average 0.31 eV too low (28%), and its 0/−1 levels 0.13 eV too high (12%). On SiC those of a C adatom over a second-layer C, which may not be the measured centre, were 2.01 eV too high (62%). Against 46 measured levels of main-group defects in bulk crystals, placed in the middle of such stacks' channels, HSE06 gave a value for 43, and was 0.13 eV off on average (7% of the gap). That missed our marks, but beat predicting no change between like cases. Against 24 measured levels of transition metals placed likewise, HSE06 was 0.18 eV off on average (13% of the gap). That passed our check. Against 9 measured levels in insulators, which are less surely assigned, HSE06 gave a value for 7, and was 0.54 eV off on average (8% of the insulator's calculated gap), mostly too low. That missed our marks, but beat predicting no change between like cases. Against 36 measured valence offsets at insulators, HSE06 was 0.73 eV off on average (36% of their size), mostly too low. That missed our marks, but beat predicting no change between like cases. HSE06's isotropic hyperfine couplings were a median of 22% from 9 measured ones. That missed our marks, but beat predicting no change between like cases. A 4×4 k-mesh moved r²SCAN's formation energies of seven defects by up to 0.03 eV (about 1%) in a stack on Si that is 12 Å wide, and a Si vacancy's by 0.18 eV (about 5%) in one of 11 Å. The search for forms had one round unless the method says two, and it can miss a lower one, above all in a glass. After one round, a harder search put some charge over 0.1 eV lower in r²SCAN in 18 of 70 random defects, by 0.55 eV on average (19% of those formation energies) and up to 1.3. After two, a third round did so in 8 of 50 others, by 0.47 eV on average (23% of those formation energies) and up to 1.0. A state with fewer than two unpaired electrons had our DFT code's light search for lower electronic states, and its standard one lowered none of 180 such states. In 139 defects, VASP's r²SCAN levels on the same structures differed by 0.02 eV on average (0.8% of the first layer's HSE06 gap). In 73 cases drawn at random, a wider search from another seed found a passivated form over 0.1 eV lower in r²SCAN for 21, by up to 3.44 eV (74% of its binding energy). In 69 cases, VASP's r²SCAN binding energy on the same structures differed by 0.03 eV on average (0.5%).", "notes": ["The stack was built round an H atom at this site, so a larger passivant may have less room than one that was there as the insulator grew.", "In each charge the search preferred forms in which the passivant stays as a cap on that atom. One with other bonds can be lower.", "Bare: At a level outside the gap of Si₀.₇₅Ge₀.₂₅, one of the two charges would in time give its carrier to those bands. It stays at the defect here, since this thin cell's gap is wider or its own atoms hold it.", "With the passivant: No other charge was run, as no form had an orbital at the defect that could take one in that range. This cell can't show a shallow level.", "With the passivant: The defect may have further levels in its own layer's wider gap, since a charge whose orbital lies in the bands of Si₀.₇₅Ge₀.₂₅ can't be kept on it here."], "conventions": "Edges, levels and orbitals count from each functional's own valence edge of Si₀.₇₅Ge₀.₂₅, where that layer comes nearest to the bare defect. A built-in field makes that edge vary with depth, which moves any energy that changes the charge. A binding energy is what it takes to remove the passivant, and a reaction energy is negative where passivation gives energy off. A solid element has its r²SCAN structure, a dense k-mesh, and no spin unless it's Cr, Mn, Fe, Co or Ni. An energy at an edge or at mid-gap has the Fermi level there in Si₀.₇₅Ge₀.₂₅, and each defect in its lowest held charge. Atoms keep their numbers in the clean stack, added ones follow those, and z runs across the layers. Each near atom is at its periodic image nearest the defect, so a bond may cross the cell's edge. An IAO charge is an atom's charge in our DFT code's intrinsic atomic orbitals.", "band_edges_eV": {"HSE06": {"Si₀.₇₅Ge₀.₂₅": {"valence": 0.0, "conduction": 0.9}, "amorphous SiO₂": {"valence": -3.87, "conduction": 3.61}}, "HISS": {"Si₀.₇₅Ge₀.₂₅": {"valence": 0.0, "conduction": 1.16}, "amorphous SiO₂": {"valence": -4.39, "conduction": 4.16}}, "TASK": {"Si₀.₇₅Ge₀.₂₅": {"valence": 0.0, "conduction": 0.82}, "amorphous SiO₂": {"valence": -3.63, "conduction": 4.87}}, "r²SCAN": {"Si₀.₇₅Ge₀.₂₅": {"valence": 0.0, "conduction": 0.55}, "amorphous SiO₂": {"valence": -3.26, "conduction": 3.1}}, "G₀W₀ from HSE06, in the bulk crystal, on HSE06's scale, with no like correction to the defect's levels": {"known_error": "G₀W₀'s edges aren't shown to be better than the hybrids'. It has no vertex terms or vibrations, its gap of Si is 1.41 eV, or 26% over the 1.12 measured at room temperature, and a start from r²SCAN made seven crystals' gaps 6 to 15% narrower.", "Si₀.₇₅Ge₀.₂₅": {"valence": -0.55, "conduction": 0.61}}}, "binding_energy_eV": {"against a free SH radical": {"with both in charge 0": {"HSE06": 1.74, "HISS": 1.85, "r²SCAN": 1.87}, "at the valence edge": {"HSE06": 1.74, "HISS": 1.83, "r²SCAN": 1.87}, "at mid-gap": {"HSE06": 1.74, "HISS": 1.85, "r²SCAN": 1.87}, "at the conduction edge": {"HSE06": 1.7, "HISS": 1.85, "r²SCAN": 1.87}}}, "reaction_energy_at_mid-gap_eV": {"exchanging atoms with orthorhombic S₈ and H₂ molecules": {"HSE06": -0.4, "HISS": -0.61, "r²SCAN": -0.43}, "from H₂S, giving off 1/2 H₂": {"HSE06": 0.03, "HISS": -0.12, "r²SCAN": -0.15}}, "effect on the gap of Si₀.₇₅Ge₀.₂₅": {"bare, it has a deep level in the gap; with the passivant, it is neutral across the gap": ["HSE06", "HISS"], "bare, it is neutral across the gap; with the passivant, it is neutral across the gap": ["r²SCAN"]}, "lowest_held_charges_as_the_Fermi_level_rises_through_that_gap": {"bare": {"HSE06": ["0", "−1"], "HISS": ["+1", "0"], "TASK": ["0", "−1"], "r²SCAN": ["0"]}, "passivated": {"HSE06": ["0"], "HISS": ["0"], "r²SCAN": ["0"]}}, "charge_transition_levels_eV": {"bare": {"+1/0": {"HSE06": -0.04, "HISS": 0.02, "TASK": -0.26, "r²SCAN": -0.23}, "0/−1": {"HSE06": 0.85, "HISS": 1.17, "TASK": 0.77, "r²SCAN": 0.62}}, "passivated": "No deep level was found."}, "agreement_of_the_functionals": {"spread_of_the_binding_energy_at_mid-gap": "0.13 eV, or 7% of HSE06's binding energy", "all_give_the_reaction_with_the_elements_one_sign": true, "all_give_one_effect_on_the_gap": false}, "bare_at_mid-gap_in_HSE06": [{"charge": "0", "net_spin_moment_mu_B": 1, "atoms": [{"atom": "Si8", "bonds_angstrom": {"Si19": 2.323, "Si4": 2.329, "Si9": 2.335}, "bond_angles_degrees": [109.1, 110.1, 116.6], "iao_charge": -0.09, "iao_charge_in_the_clean_stack": 0.01}], "largest_move_of_a_host_atom_angstrom": {"within 5 Å": 0.05, "beyond": 0.05}, "hirshfeld_spins": {"Si8": 0.55}, "hyperfine_couplings_MHz": [{"atom": "Si8", "isotope": "Si-29", "isotropic": -291.6, "principal_values": [-430.7, -222.7, -221.3]}, {"atom": "Si13", "isotope": "Si-29", "isotropic": -31.0, "principal_values": [-39.4, -27.5, -26.1]}, {"atom": "Ge17", "isotope": "Ge-73", "isotropic": -17.1, "principal_values": [-21.1, -15.4, -14.9]}, {"atom": "Si19", "isotope": "Si-29", "isotropic": 11.1, "principal_values": [9.9, 10.3, 13.0]}], "localised_orbitals": [{"eV": -0.23, "spin": "up", "filling": 1.0, "share_on_the_near_atoms": 0.58, "largest_shares": {"Si8": 0.28, "Ge35": 0.04}}, {"eV": 1.17, "spin": "down", "filling": 0.0, "share_on_the_near_atoms": 0.67, "largest_shares": {"Si8": 0.34}}], "included_correction_for_periodic_images_eV": 0.0}], "passivated_in_HSE06": [{"charge": "0", "net_spin_moment_mu_B": 0, "atoms": [{"atom": "S232", "bonds_angstrom": {"H233": 1.329, "Si8": 2.118}, "bond_angles_degrees": [96.6], "iao_charge": -0.23}, {"atom": "H233", "bonds_angstrom": {"S232": 1.329}, "iao_charge": 0.12}, {"atom": "Si8", "bonds_angstrom": {"S232": 2.118, "Si4": 2.323, "Si9": 2.337, "Si19": 2.339}, "bond_angles_degrees": [96.4, 107.2, 108.3, 111.5, 112.2, 120.2], "iao_charge": 0.11, "iao_charge_in_the_clean_stack": 0.01}], "new_bonds_angstrom": {"Si8–S232": 2.12, "S232–H233": 1.33}, "largest_move_of_a_host_atom_angstrom": {"within 5 Å": 0.45, "beyond": 0.51}, "included_correction_for_periodic_images_eV": 0.0, "near_atoms_angstrom": {"S232": [-0.03, 0.14, -0.78], "H233": [1.17, -0.03, -0.24], "Si8": [-1.14, -0.11, 1.01], "O200": [2.02, -2.01, -0.35], "Si19": [0.25, -0.06, 2.89], "O219": [2.2, 1.91, -0.44], "Si4": [-2.28, 1.91, 0.89], "O192": [-2.53, -0.19, -1.92], "Si9": [-2.3, -2.13, 0.83], "O169": [0.27, -2.32, -2.36], "Si135": [1.33, 3.02, -1.23], "Si144": [1.22, -3.06, -1.29], "O196": [0.44, 2.51, -2.47], "O216": [-2.94, 2.06, -0.62], "Si6": [2.97, 1.88, 1.03], "Si12": [3.0, -1.96, 0.98], "Si152": [-3.01, 1.34, -2.06], "O184": [-3.16, -2.31, -0.57], "O208": [1.77, -0.69, -3.69], "Si147": [0.54, -1.69, -3.83], "Si11": [4.32, -0.01, 0.94]}}], "hydrogen's_vibrations_in_r²SCAN": {"charge": "0", "stretches_with_only_that_bond's_atoms_moving_per_cm": [{"bond": "S232–H233", "length_angstrom": 1.331, "with_H": {"harmonic": 2761, "anharmonic_fundamental": 2665}, "with_D": {"harmonic": 1983, "anharmonic_fundamental": 1933}}]}, "higher_forms_with_the_passivant": {"charge 0": {"r²SCAN": [{"eV_higher": 0.8, "net_spin_moment_mu_B": 0, "new_bonds_angstrom": {"Si8–S232": 2.12, "Si11–O200": 1.63, "Si12–Si144": 2.39, "S232–H233": 1.34}, "broken_bonds_angstrom": {"Si11–Si12": 3.07, "Si144–O200": 3.34}}]}}, "run_times": ["r²SCAN relaxation in our DFT code, 4 runs (230 to 231 atoms): 51 to 167 s each on 16 vCPUs (AMD EPYC).", "search of the defect's forms with the learned potential PET-MAD, 3 runs (230 to 232 atoms): 148 to 282 s each on 16 vCPUs (AMD EPYC, Intel Xeon).", "r²SCAN single point with a search for lower states in our DFT code, 4 runs (230 to 231 atoms): 142 to 270 s each on 16 vCPUs (AMD EPYC, Intel Xeon).", "r²SCAN rough single points on the proposed forms in our DFT code, 5 runs (230 to 232 atoms): 60 to 124 s each on 16 vCPUs (AMD EPYC, AMD EPYC 9755, Intel Xeon 6975P-C).", "HSE06 relaxation in our DFT code (231 atoms): 279 s on 16 vCPUs (AMD EPYC).", "HSE06 single point with a search for lower states in our DFT code, 4 runs (230 to 231 atoms): 31 to 38 s each on one H200.", "HSE06 relaxation in our DFT code, 3 runs (230 atoms): 19 to 24 s each on one H200.", "HISS single point with a search for lower states in our DFT code, 4 runs (230 to 231 atoms): 48 to 65 s each on one H200.", "TASK single point with a search for lower states in our DFT code, 4 runs (230 to 231 atoms): 124 to 310 s each on 16 vCPUs (AMD EPYC, Intel Xeon).", "r²SCAN relaxation in our DFT code, 8 runs (231 to 232 atoms): 12 to 16 s each on one H100.", "relaxations with a learned potential, and not DFT, 2 runs (232 atoms): 7 to 17 s each on one shared H100.", "r²SCAN single point with a search for lower states in our DFT code (232 atoms): 13 s on one H100.", "HSE06 relaxation in our DFT code (232 atoms): 19 s on one H100.", "HSE06 single point with a search for lower states in our DFT code (232 atoms): 38 s on one H100.", "HISS single point with a search for lower states in our DFT code (232 atoms): 73 s on one H100.", "r²SCAN displacements of hydrogen in our DFT code (232 atoms): 390 s on 16 vCPUs (AMD EPYC 9755)."]}